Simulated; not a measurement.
{"formula": "W3Al", "space_group": "Cmcm", "property": "plasma frequency and Fermi velocity", "method": {"name": "r²SCAN", "program": "The DFT code and BoltzTraP2 26.3.1", "known_error": "In our tests on 28 metals, its plasma frequencies missed the measured ones by 13% in the median and were mostly too high, most of all in the magnets Fe and FeSn, at 1.7 and 2.6 times the measured."}, "notes": ["BoltzTraP2 interpolated the bands from 1793 irreducible k-points. The sums over the Fermi surface are at 300 K, without spin–orbit coupling. The plasma frequency is Drude's, unscreened. All electrons are taken to have one mean free path λ, which isn't calculated. Correlations that make electrons heavier are left out."], "caution": "The crystal's structure or ground state is in some doubt; see the notes after the results.", "structure": {"cell": {"a": 8.894, "b": 6.279, "c": 4.454}, "sites": [["W", "4c", 0, 0.1192, 0.25], ["W", "8g", 0.2445, 0.3692, 0.25], ["Al", "4c", 0, 0.6276, 0.25]], "relaxed_in": "r²SCAN", "starting_structure": "a calculated one from the Alexandria database"}, "values": {"plasma_frequency_eV": 3.24, "rms_fermi_velocity_1e5_m_per_s": 4.92, "resistivity_times_mean_free_path_1e-16_ohm_m2": 24.3, "lowest_plasma_frequency_eV": 2.45, "highest_plasma_frequency_eV": 3.76, "resistivity_times_mean_free_path_along_best_axis_1e-16_ohm_m2": 17.2, "resistivity_times_mean_free_path_along_worst_axis_1e-16_ohm_m2": 42.8}, "ground_state": {"method": "r²SCAN", "program": "dft", "energy_above_hull_meV_per_atom": 78, "magnetic_order": "none"}, "notes_on_the_results": {"notes": ["The plasma frequency is 3.76 eV along c, 3.37 along a and 2.45 along b, with a root mean square of 3.24. On their own k-mesh, these sums have 0.26 states per eV and atom at the Fermi level.", "The resistivity times λ is 17.2 × 10⁻¹⁶ Ω m² along c, 23.8 along a and 42.8 along b, with a harmonic mean of 24.3.", "The remaining notes are on the crystal's structure and ground state.", "The crystal lies 78 meV per atom above another structure of this formula, one built by analogy with a form of Mo₃Al, in space group Pm-3n."]}, "run_times": {"this_property": ["r²SCAN single point with band energies (8 atoms, 441 k-points, bands at 115 k-points): 17 s on 4 vCPUs (Intel Xeon).", "r²SCAN single point with band energies, 7 runs (8 atoms, 441 k-points): from 7 s (bands at 283 k-points) to 20 s (bands at 320 k-points) on 16 vCPUs (Intel Xeon), summing to 96 s.", "BoltzTraP2, band interpolation and Boltzmann transport, 4 runs (8 atoms, 7 bands): from 4 s (115 irreducible k-points) to 27 s (1,793 irreducible k-points) on 4 vCPUs (AMD EPYC), summing to 44 s.", "Together these used 30 vCPU-minutes."]}}